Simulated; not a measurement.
{"material": "amorphous SiO₂/largely crystalline HfO₂ with an oxide layer of 75% Pa and 25% B", "family": "dipole layers between amorphous silica and largely crystalline hafnia", "design": {"dopant": "B", "codopant": "Pa", "share": 75}, "added_cations_1e14_per_cm2": {"B": 1.81, "Pa": 5.44}, "method": "Learned potentials made this structure. NEP89 quenched the two films, and PET-MAD relaxed them, and then, with every mass set to 25 u, melted the middle of the stack at 5000 K, held it at 3200 K for 4.5 ps, cooled it to 1400 K in 9 ps and then to 100 K, and relaxed it. r²SCAN at 500 eV (PAW, Γ point, dipole correction) then relaxed it for up to 12 steps, towards 0.12 eV/Å. Atoms tagged 0 stayed where the potentials put them, and those tagged 2 moved as one body. The undoped stacks' and crystalline oxides' values were calculated beforehand in the DFT code, with the same PAW files. A threshold shift is the vacuum step of a blank, which is the same stack with a layer of HfO₂, less this stack's.", "check_against_measurements": "This method missed its check: for six elements, differences between mean shifts were 0.32 V off, where 0.25 was allowed and predicting no change gives 0.44. That supports a large change's direction, and not its size. The other quantities are unchecked. No measured shift was compared for B. No measured shift was compared for Pa.", "limits": "There is no silicon channel, gate metal or fixed charge, and the layer was put at the interface by hand. The potentials have no explicit long-range electrostatics. PET-MAD's energies favour large dipoles more than r²SCAN's do, so it probably exaggerates differences between layers. The slab's free faces can set its gap. The melt's height is fixed by an assumed volume for each oxide, which the added thickness mostly repeats.", "note": "This is one small glass. Its step scatters from glass to glass by 0.6 to 1.2 V, depending on the layer, so only the mean of many is a prediction. A state's shares are as the DFT code divides it among the atoms, and another division would give other shares.", "zero_of_the_shifts": "The blank only adds HfO₂ to HfO₂, which should shift nothing, yet its vacuum step lies 0.26 ± 0.05 V from that of the stack with no layer, for an unknown cause. So the zero of these shifts is unsure by about that much, and those from the blank were mostly more negative than the measured ones. This layer's mean shift is negative from the blank and positive from the stack with no layer, so the calculation doesn't show which way it moves a threshold.", "threshold_shift_of_all_cells_V": {"mean": -0.244, "standard_error": 0.064, "cells": 126, "mean_from_the_stack_with_no_layer": 0.022}, "r2SCAN": {"vacuum_step_hafnia_less_silica_eV": -0.959, "slab_gap_eV": 2.546, "highest_filled_state_shares": {"Si": 0.0, "O": 0.93, "Hf": 0.05, "Pa": 0.03, "B": 0.0}, "lowest_empty_state_shares": {"Si": 0.0, "O": 0.1, "Hf": 0.01, "Pa": 0.9, "B": 0.0}, "threshold_shift_V": -0.825, "largest_force_left_eV_per_angstrom": 0.339, "dopants": {"B": {"effective_coordination_number": 2.94, "oxygen_bond_angstrom": 1.37, "share_of_its_oxygens_on_Si": 0.5, "share_of_its_oxygens_on_Hf": 0.17}, "Pa": {"effective_coordination_number": 5.83, "oxygen_bond_angstrom": 2.2, "share_of_its_oxygens_on_Si": 0.24, "share_of_its_oxygens_on_Hf": 0.7}}, "Si_O_Si_bridges": 41, "oxygens_on_one_Si": 14, "O_O_bonds": 0}, "structure_from_the_learned_potentials": {"cell_angstrom": [10.5, 10.5, 30.0], "elements": "Si Si Si O O Si O Si O O O O O Si O Si O Si O O O Si O O Si O O O O O Si Si Si O Si Si O Si O O O O Si O Si O O O O O Si Si O O O Si Si O O O Si O O Si O O O O O O O O O O Hf O Hf Hf Hf O O Hf O O O O O O Hf Hf O Hf Hf O O Hf Hf O O Hf Hf Hf O O O Hf O Hf O Hf Hf O O O O O Hf O O Hf O O O O O O O O O O Hf O O O O O Hf O O Hf O O O Hf Pa O O O O O O B O B O O O O O O O O Pa O Pa Pa Pa Pa O O", "tags": "01111111100001010101110111110010001100111110011111000000000100001001011121112222112112211221212212122121211122121112112211112121121122212122222111111111111111111111111111", "positions_angstrom": [[6.223, 4.49, 6.779], [6.015, 4.381, 9.912], [8.314, 2.551, 10.907], [2.994, 1.929, 12.163], [7.531, 10.155, 13.848], [1.222, 5.8, 11.231], [0.923, 4.855, 9.904], [9.328, 7.415, 11.688], [10.273, 6.118, 11.896], [4.187, 0.811, 6.129], [7.568, 8.087, 6.231], [6.368, 3.982, 8.307], [7.666, 4.291, 6.032], [4.141, 9.027, 14.381], [9.73, 7.758, 7.712], [4.505, 2.286, 11.591], [4.166, 2.169, 8.323], [8.345, 3.793, 13.649], [9.373, 4.705, 7.966], [8.607, 2.672, 12.493], [7.631, 8.765, 20.398], [2.573, 0.365, 12.507], [4.89, 8.663, 6.584], [3.871, 10.158, 13.207], [8.21, 8.742, 14.258], [5.949, 6.004, 10.295], [8.308, 7.026, 10.492], [6.618, 9.025, 10.725], [3.679, 10.112, 8.422], [10.27, 10.38, 7.439], [7.234, 10.25, 9.732], [9.988, 9.17, 8.453], [6.169, 7.696, 7.04], [6.127, 0.39, 8.604], [6.787, 7.447, 10.141], [2.443, 5.108, 14.075], [9.416, 6.224, 5.682], [9.2, 7.764, 6.177], [7.781, 1.051, 10.567], [8.44, 7.798, 12.952], [2.693, 8.833, 15.142], [1.289, 0.34, 13.491], [1.287, 8.725, 10.629], [8.571, 9.499, 9.13], [10.389, 3.931, 8.978], [4.729, 7.631, 13.788], [7.255, 3.721, 10.655], [9.605, 2.994, 10.054], [1.905, 7.215, 10.76], [7.235, 1.057, 16.555], [9.216, 4.729, 6.336], [3.746, 9.859, 6.802], [6.428, 7.874, 8.663], [5.076, 3.48, 6.174], [2.205, 9.547, 6.262], [0.645, 10.102, 6.106], [0.906, 2.618, 6.437], [0.977, 9.071, 9.073], [0.717, 1.18, 5.634], [4.718, 3.638, 10.657], [3.995, 2.358, 6.703], [5.842, 6.102, 6.741], [2.51, 2.918, 6.311], [4.596, 0.791, 9.085], [4.661, 0.957, 10.65], [0.59, 2.769, 8.057], [10.373, 3.712, 5.76], [2.185, 9.912, 11.233], [10.183, 8.895, 5.411], [7.686, 2.974, 14.896], [5.596, 2.142, 12.76], [2.164, 5.262, 12.47], [9.67, 4.682, 22.767], [8.737, 1.46, 18.676], [6.04, 6.154, 14.303], [2.878, 8.831, 18.773], [0.921, 0.547, 23.06], [6.17, 8.455, 24.157], [2.666, 3.208, 24.159], [6.17, 9.929, 22.768], [4.309, 0.841, 20.994], [9.416, 2.209, 20.475], [6.169, 1.956, 22.574], [1.008, 0.81, 20.765], [7.895, 6.273, 20.948], [4.418, 1.912, 24.532], [0.919, 1.917, 24.532], [6.222, 6.222, 18.75], [4.416, 10.065, 19.412], [9.669, 3.21, 24.159], [2.671, 9.932, 22.773], [0.747, 4.94, 19.067], [6.166, 3.207, 24.159], [1.04, 4.335, 17.14], [0.92, 7.165, 24.533], [9.672, 8.459, 24.161], [2.502, 7.395, 16.744], [2.67, 1.959, 22.574], [9.29, 4.013, 18.221], [4.419, 0.545, 23.059], [4.417, 5.793, 23.052], [7.736, 10.064, 18.787], [6.172, 7.205, 22.57], [9.711, 9.597, 19.211], [7.915, 1.912, 24.53], [1.149, 10.05, 18.983], [7.945, 8.721, 17.38], [2.612, 2.208, 20.471], [7.92, 7.162, 24.526], [0.919, 5.798, 23.056], [6.132, 7.411, 20.451], [0.915, 4.359, 24.586], [4.394, 6.019, 20.753], [0.651, 3.308, 20.305], [4.408, 8.592, 20.834], [4.418, 4.353, 24.58], [6.401, 7.501, 17.098], [6.318, 5.576, 16.109], [9.675, 1.961, 22.576], [2.67, 8.457, 24.159], [9.856, 4.26, 14.105], [9.635, 9.073, 14.939], [5.802, 8.75, 18.688], [4.425, 7.423, 16.7], [7.918, 4.354, 24.582], [7.908, 0.791, 20.98], [9.672, 9.932, 22.772], [1.018, 8.813, 17.108], [7.892, 3.369, 20.665], [6.168, 4.679, 22.767], [2.702, 7.406, 20.4], [2.869, 0.961, 18.857], [4.421, 7.16, 24.526], [2.668, 7.208, 22.572], [9.68, 7.211, 22.573], [1.068, 5.996, 20.885], [7.918, 5.794, 23.055], [1.078, 8.59, 20.556], [2.666, 4.681, 22.77], [7.919, 0.543, 23.059], [4.422, 9.602, 24.584], [7.918, 9.604, 24.585], [0.922, 9.607, 24.589], [6.277, 2.217, 20.463], [9.559, 7.624, 20.35], [4.537, 3.334, 20.534], [6.21, 3.368, 18.479], [0.598, 0.886, 17.476], [5.184, 9.833, 15.348], [10.046, 6.514, 18.722], [2.062, 6.235, 15.14], [4.377, 3.923, 15.5], [10.48, 2.351, 15.439], [0.276, 3.421, 14.656], [10.318, 8.662, 11.352], [2.494, 6.246, 18.611], [4.978, 2.735, 15.417], [7.37, 5.04, 13.316], [2.664, 3.624, 18.942], [4.113, 4.748, 14.334], [6.036, 0.774, 19.052], [2.637, 1.038, 15.812], [8.094, 2.867, 17.182], [7.163, 7.743, 15.053], [1.978, 2.611, 16.856], [6.201, 1.122, 14.602], [4.603, 4.716, 18.821], [0.832, 10.229, 15.482], [3.798, 4.278, 16.684], [1.662, 3.705, 14.527]]}, "structure_after_r2SCAN": {"cell_angstrom": [10.5, 10.5, 30.0], "elements": "Si Si Si O O Si O Si O O O O O Si O Si O Si O O O Si O O Si O O O O O Si Si Si O Si Si O Si O O O O Si O Si O O O O O Si Si O O O Si Si O O O Si O O Si O O O O O O O O O O Hf O Hf Hf Hf O O Hf O O O O O O Hf Hf O Hf Hf O O Hf Hf O O Hf Hf Hf O O O Hf O Hf O Hf Hf O O O O O Hf O O Hf O O O O O O O O O O Hf O O O O O Hf O O Hf O O O Hf Pa O O O O O O B O B O O O O O O O O Pa O Pa Pa Pa Pa O O", "tags": "01111111100001010101110111110010001100111110011111000000000100001001011121112222112112211221212212122121211122121112112211112121121122212122222111111111111111111111111111", "positions_angstrom": [[6.223, 4.49, 6.779], [6.016, 4.386, 9.912], [8.304, 2.534, 10.886], [2.96, 1.889, 12.114], [7.063, 10.103, 13.777], [1.176, 5.816, 11.191], [0.911, 4.866, 9.876], [9.307, 7.456, 11.658], [10.242, 6.156, 11.875], [4.187, 0.811, 6.129], [7.568, 8.087, 6.231], [6.368, 3.982, 8.307], [7.666, 4.291, 6.032], [3.901, 8.945, 14.466], [9.73, 7.758, 7.712], [4.474, 2.29, 11.584], [4.166, 2.169, 8.323], [8.199, 3.684, 13.641], [9.373, 4.705, 7.966], [8.492, 2.579, 12.49], [7.011, 9.08, 20.223], [2.562, 0.331, 12.488], [4.89, 8.663, 6.584], [3.837, 10.216, 13.381], [7.917, 8.759, 14.135], [5.961, 6.006, 10.309], [8.332, 7.05, 10.428], [6.609, 9.021, 10.72], [3.679, 10.112, 8.422], [10.27, 10.38, 7.439], [7.228, 10.24, 9.72], [9.988, 9.17, 8.453], [6.169, 7.696, 7.04], [6.127, 0.39, 8.604], [6.796, 7.449, 10.135], [2.25, 5.17, 14.038], [9.416, 6.224, 5.682], [9.2, 7.764, 6.177], [7.781, 1.045, 10.525], [8.311, 7.829, 12.85], [2.402, 8.882, 15.114], [1.202, 0.279, 13.324], [1.306, 8.718, 10.623], [8.571, 9.499, 9.13], [10.389, 3.931, 8.978], [4.425, 7.537, 13.856], [7.253, 3.715, 10.642], [9.617, 3.004, 10.078], [1.89, 7.201, 10.711], [6.686, 1.133, 16.559], [9.216, 4.729, 6.336], [3.746, 9.859, 6.802], [6.428, 7.874, 8.663], [5.076, 3.48, 6.174], [2.205, 9.547, 6.262], [0.645, 10.102, 6.106], [0.906, 2.618, 6.437], [0.977, 9.071, 9.073], [0.717, 1.18, 5.634], [4.715, 3.645, 10.67], [3.995, 2.358, 6.703], [5.842, 6.102, 6.741], [2.51, 2.918, 6.311], [4.596, 0.791, 9.085], [4.698, 0.97, 10.651], [0.59, 2.769, 8.057], [10.373, 3.712, 5.76], [2.32, 9.819, 11.225], [10.183, 8.895, 5.411], [7.602, 2.862, 14.92], [5.47, 2.16, 12.846], [2.104, 5.263, 12.42], [8.995, 5.01, 22.6], [8.076, 1.839, 18.497], [5.866, 6.098, 14.244], [2.252, 9.106, 18.654], [0.246, 0.875, 22.893], [5.494, 8.783, 23.99], [1.99, 3.537, 23.992], [5.494, 10.257, 22.6], [3.666, 1.2, 20.83], [8.678, 2.672, 20.323], [5.494, 2.285, 22.407], [0.397, 1.099, 20.584], [7.249, 6.613, 20.783], [3.742, 2.24, 24.365], [0.244, 2.245, 24.365], [5.618, 6.525, 18.644], [3.771, 10.36, 19.278], [8.994, 3.539, 23.992], [1.996, 10.26, 22.606], [0.071, 5.136, 18.892], [5.491, 3.536, 23.992], [0.196, 4.244, 16.998], [0.244, 7.493, 24.366], [8.997, 8.788, 23.994], [1.915, 7.521, 16.642], [1.995, 2.287, 22.406], [8.593, 4.257, 18.482], [3.744, 0.873, 22.892], [3.742, 6.122, 22.885], [7.116, 10.409, 18.606], [5.497, 7.534, 22.403], [9.076, 9.889, 19.021], [7.24, 2.24, 24.363], [0.505, 10.346, 18.868], [7.363, 8.902, 17.317], [1.947, 2.558, 20.332], [7.245, 7.49, 24.359], [0.244, 6.127, 22.889], [5.514, 7.756, 20.299], [0.24, 4.687, 24.418], [3.718, 6.371, 20.533], [0.043, 3.614, 20.27], [3.761, 8.926, 20.705], [3.743, 4.682, 24.413], [5.798, 7.846, 16.899], [5.988, 5.621, 16.087], [9.0, 2.29, 22.408], [1.995, 8.786, 23.992], [9.703, 4.242, 13.996], [9.291, 9.265, 14.782], [5.144, 9.061, 18.493], [3.798, 7.127, 16.936], [7.242, 4.683, 24.414], [7.272, 1.15, 20.78], [8.997, 10.26, 22.605], [0.518, 9.007, 16.916], [7.112, 3.723, 20.652], [5.493, 5.007, 22.6], [2.018, 7.717, 20.263], [2.22, 1.29, 18.716], [3.746, 7.488, 24.358], [1.993, 7.537, 22.405], [9.005, 7.539, 22.406], [0.343, 6.326, 20.717], [7.243, 6.122, 22.887], [0.41, 8.904, 20.41], [1.991, 5.01, 22.603], [7.244, 0.872, 22.892], [3.746, 9.93, 24.417], [7.243, 9.932, 24.418], [0.246, 9.936, 24.422], [5.545, 2.531, 20.337], [8.922, 7.9, 20.162], [3.865, 3.717, 20.298], [5.597, 3.69, 18.355], [0.067, 1.074, 17.238], [4.948, 9.485, 15.595], [9.444, 6.789, 18.542], [1.701, 6.291, 15.031], [4.136, 3.983, 15.505], [10.427, 2.172, 14.979], [0.159, 3.372, 14.416], [10.339, 8.688, 11.368], [1.778, 6.476, 18.483], [5.02, 2.975, 15.491], [7.188, 4.917, 13.34], [1.986, 3.956, 18.769], [3.893, 4.792, 14.342], [5.382, 1.077, 18.92], [2.321, 1.137, 15.845], [7.319, 3.324, 17.197], [6.948, 7.693, 14.933], [1.515, 2.721, 16.829], [5.901, 1.109, 14.686], [3.926, 5.186, 18.633], [0.499, 10.42, 15.317], [3.342, 4.203, 16.59], [1.512, 3.754, 14.461]]}, "run_times": ["melt and quench of 2 cells with the learned potential PET-MAD, 64 runs (170 atoms): 2,174 to 5,826 s each on 4 vCPUs (AMD EPYC, Intel Xeon).", "r²SCAN relaxation, 128 runs (170 atoms): 224 to 2,794 s each on 16 vCPUs (AMD EPYC, Intel Xeon).", "HSE06 single point, 4 runs (170 atoms): 547 to 1,471 s each on 16 vCPUs (AMD EPYC, Intel Xeon)."]}